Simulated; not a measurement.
{"fragment": "C2H5", "formula": "C2H5", "covered_by": "acac*, 5 in the cell, or 3.1 a nm²", "abbreviations": {"acac": "acetylacetonate, C5H7O2"}, "face": "Ir(111)", "about": "Part of a network of reactions for the thermal atomic layer deposition of Ir on itself. The slab was cut from the crystal at rev-vdW-DF2's lattice (a = 3.859 Å), and is 11.1 Å thick, with its lowest 67% of atoms held. In rev-vdW-DF2's tests of this slab with Cl, CO and an adatom, a finer k-mesh than the energies' moved an energy of adsorption by up to 0.02 eV (1.0%), a wider cell (where the site was the same) by 0.05 eV (2.3%), and more held layers by 0.06 eV (2.9%), where the percentages are of those energies' mean size.", "method": "Plane-wave PAW DFT in our DFT code. rev-vdW-DF2 made the structures and vibrations, from starts that learned potentials proposed, and r²SCAN+rVV10, optB88-vdW and RPBE are single points on those structures. optB88-vdW is close kin to rev-vdW-DF2, so their agreement shows little. RPBE has no dispersion, so it binds large fragments too weakly, to the slab and to each other. A star marks what is adsorbed. Energies are electronic, with no zero-point energy unless they say so. PET-MAD ran with D3 dispersion. The slab is Ir150, with its lowest 100 atoms held, in a cell of 1.61 nm² by 30 Å, with a dipole correction. Its k-mesh is 2×2 shifted for structures and 3×3 shifted for energies, which are extrapolated from a Gaussian smearing of 0.2 eV. Each energy had a search for lower electronic states. rev-vdW-DF2's also tested for a magnet, and the other methods have spin only where it found one. In a bond or a structure the slab's atoms are marked (s) and the layer's (l), and z is from the slab's highest atom under the layer alone. Atoms count as bonded within 1.22 times the sum of their covalent radii plus 0.1 Å, and hollows of different stacking aren't told apart. Wavenumbers are with the slab held still, so by the reduced mass the stretch of a bond to one of its atoms is too low, by up to about half where that atom is much the lighter. The layer is held still too, so the stretch of a heavy atom's bond to one of its light atoms can be several times too low. The layer's copies are spectators, and whatever the equation names is added to them. Every structure has that same count, which stay whole on the slab but are arranged anew, and its energy is taken against the layer alone, as its own search arranged it, which needn't be the lowest way. What is added can squeeze the spectators into the rest of a small cell, which can cost more than on a wide face at this coverage. Only a metal atom that is added, bare or in a complex, may bond to spectators, and not if one of its ligands is their like. Any other bond to one counts as another species, and so as another step. Whether such a layer would form, or last at a process's temperature, isn't tested here.", "the_layer_alone_in_rev-vdW-DF2": {"copies_by_their_bonds": {"C to 1 Ir; O to 1 Ir (×2)": 3, "C to 1 Ir (×2); O to 1 Ir (×2)": 2}}, "known_errors": ["Against 9 binding energies of H, O and small molecules on Ru, Rh and Ir, derived from measurements, the mean absolute error was 0.33 eV (29% of the mean size) in rev-vdW-DF2, 0.49 (43%) in r²SCAN+rVV10, 0.33 (29%) in optB88-vdW and 0.29 (25%) in RPBE. In rev-vdW-DF2, all of them were too strong. RPBE's error is mostly that of NH₃ and two alkanes, which it binds too weakly or not at all. In rev-vdW-DF2, 7 differences between them of over 0.2 eV (0.61 on average) were 25% off, and 100% had the right sign. So rev-vdW-DF2 missed our pass mark (0.2 eV and 25%, with differences under 50% off and 85% right in sign). Trends between faces are barely tested. No measured case had a halogen, a precursor or a large ligand, or was on Mo or a compound.", "That check is of clean faces. Among spectators only two values were checked, water's binding among O on Ru and CO's barrier to burning among O on Rh (with 0.44 of a layer, against the measured 0.5), and the mean absolute error was 0.18 eV (20% of the mean size) in rev-vdW-DF2, 0.33 (37%) in r²SCAN+rVV10, 0.18 (21%) in optB88-vdW and 0.27 (30%) in RPBE. These are too few for a pass.", "A lower arrangement may exist. A fragment that is no step's reactant has seldom had such a start.", "Of 161 random states and tops on covered faces, a search twice as long from another seed found one lower by over 0.1 eV for 29 (18%), by 1.12 eV at most, and only a higher one for 25. It found one for 1 of the 2 that had none.", "In 14 random cases with no spin in the narrower cells, VASP's r²SCAN+rVV10 gave the saddles' heights over their two ends within 0.008 eV of this program's on average (1.0% of their mean size), and 0.04 eV at worst."], "search": "The learned potential PET-MAD relaxed 73 starts, and then 32 changes to the lowest. Some were set aside, as a spectator broke up (18 starts); it bonded to a spectator (4 starts); two spectators came within bonding distance (3 starts); it broke up (2 starts). Another learned potential relaxed the lowest again. DFT relaxed 4 of the proposed structures.", "reaction": "2 CH4(g) → C2H5* + 1.5 H2(g)", "its_energy_eV": {"covered": {"rev-vdW-DF2": 1.42, "r²SCAN+rVV10": 1.45, "optB88-vdW": 1.49, "RPBE": 2.93, "range": "1.51 eV, 83% of their mean size (0.07 eV without RPBE)", "signs": "agree"}, "clean": {"rev-vdW-DF2": 0.78, "r²SCAN+rVV10": 0.78, "optB88-vdW": 0.75, "RPBE": 1.58}}, "rise_from_the_clean_face_eV": {"rev-vdW-DF2": 0.64, "r²SCAN+rVV10": 0.67, "optB88-vdW": 0.74, "RPBE": 1.35, "range": "0.71 eV, 84% of their mean size (0.10 eV without RPBE)", "signs": "agree"}, "in_rev-vdW-DF2": {"bonded": "C to 1 Ir", "bonded_on_the_clean_face": "C to 1 Ir", "bonds_to_the_slab_Å": {"C1–Ir(s)": [2.12]}, "own_bonds_Å": {"C1–H2": 1.09, "C1–H3": 1.1, "C1–C4": 1.52, "C4–H5": 1.1, "C4–H6": 1.11, "C4–H7": 1.11}, "bader_charge_e": -0.14, "bader_charges_e": {"C1": -0.12, "H2": 0.03, "H3": 0.01, "C4": 0.01, "H5": -0.01, "H6": -0.04, "H7": -0.02}, "work_function_eV": {"the_layer_alone": 3.24, "with_it": 3.29}, "wavenumbers_cm-1": "127 155 255 304 347 466 662 903 934 1013 1144 1199 1330 1397 1403 1413 2846 2908 2928 3014 3087", "to_the_nearest_spectators_Å": ["H3–H(l) 1.92", "H2–O(l) 2.07", "H2–O(l) 2.25"], "structure_Å": "C1 0.00 0.00 2.10; H2 0.90 -0.56 2.38; H3 -0.85 -0.62 2.41; C4 0.02 1.34 2.81; H5 0.92 1.92 2.52; H6 0.03 1.22 3.91; H7 -0.84 1.98 2.54; Ir(s) -0.03 0.04 -0.02; H(l) -2.29 0.64 2.43; O(l) 2.91 -0.30 2.00; O(l) 1.23 -2.75 2.00"}, "notes": ["Some of the clean face's values are from a cell of another width."], "run_times": ["a search for a fragment's layers with the learned potential PET-MAD (276 atoms): 7,503 s on 16 vCPUs (AMD EPYC).", "anneals by molecular dynamics, and relaxations with a learned potential, and not DFT (220 atoms): 168 s on one shared H100.", "relaxations with a learned potential, and not DFT, 2 runs (220 to 227 atoms): 1 to 5 s each on one shared H100.", "rev-vdW-DF2 relaxation of a slab in our DFT code, 9 runs (220 to 227 atoms): 425 to 1,259 s each on 16 vCPUs (AMD EPYC, Intel Xeon).", "a run of our DFT code that needed more memory (220 atoms): 724 s on 32 vCPUs (AMD EPYC).", "rev-vdW-DF2 single point on a slab in our DFT code, with a search for lower electronic states (220 atoms): 925 s on 60 vCPUs (Intel Xeon).", "a search for a fragment's poses with the learned potential PET-MAD (157 atoms): 378 s on 16 vCPUs (AMD EPYC).", "a search for a fragment's poses among spectators with the learned potential PET-MAD (227 atoms): 1,699 s on 16 vCPUs (Intel Xeon).", "rev-vdW-DF2 single point on a slab in our DFT code, with a search for lower electronic states, 2 runs (220 to 227 atoms): 917 to 3,268 s each on 32 vCPUs (AMD EPYC, Intel Xeon).", "r²SCAN+rVV10 single point on a slab in our DFT code, with a search for lower electronic states, 2 runs (220 to 227 atoms): 532 to 651 s each on 32 vCPUs (AMD EPYC, Intel Xeon).", "optB88-vdW single point on a slab in our DFT code, with a search for lower electronic states, 2 runs (220 to 227 atoms): 193 to 195 s each on 32 vCPUs (Intel Xeon).", "RPBE single point on a slab in our DFT code, with a search for lower electronic states, 2 runs (220 to 227 atoms): 124 to 128 s each on 32 vCPUs (AMD EPYC).", "rev-vdW-DF2 single point on a slab in our DFT code, with a search for lower electronic states (220 atoms): 176 s on 16 vCPUs (AMD EPYC).", "rev-vdW-DF2 force constants of an adsorbate by finite differences in our DFT code, 2 runs (227 atoms): 1,350 to 1,633 s each on 16 vCPUs (AMD EPYC, Intel Xeon)."]}